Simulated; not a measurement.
{"series": "ZrO2 with 2 X on cation sites, in a cell of 32 formula units, as a (001) film at +3% strain", "what_changes": "the element X", "about": "These values are gathered from the members' own records, and the series may have further members that aren't given here. A pair of members is compared in the methods that have both. The methods disagree on it if two put it in opposite orders, each by more than any stated margin, and it's otherwise too close to tell if one is within that margin. Signs are counted likewise. A percentage is null where the mean size is within the margin. Agreement between methods doesn't show that they're right.", "quantities": [{"quantity": "the monoclinic (P2₁/c) phase's energy over that of the polar phase in the film's named orientation, in meV per formula unit", "methods_and_checks": ["DFT, from structures that the learned potential PET-MAD proposed. Each semilocal functional has its own relaxations, and any other method is a single point on those of r²SCAN+rVV10. A film is a bulk cell, strained from its own composition's stress-free polar phase. This phase takes its lowest orientation on that plane in r²SCAN+rVV10, while the polar one that it's set against isn't turned. The other methods mostly keep that orientation, which needn't be their lowest. The nearest checks against measurements follow, for r²SCAN+rVV10. The tetragonal phase's energy over the monoclinic's at 0 K, against the heats of that change in hot HfO2 and ZrO2: 28% too high on 2 values (mark 30%); the change is 98% off. This missed our marks. Whether the dopants with which one lab found a high remanent polarisation (Y, La, Sr, Ba, Nd, Sm and Er) favour polar over monoclinic HfO2, at 6.25%, more than those with a low one (Al, Ga, In, Mg, Co and Ni): 42 of 42 pairs go the right way. This met our marks. The order within either group wasn't tested. Which way HfO2's phases move with more Y, Sr, Ba, Mg or Ce, against experiment: 5 of 6 go the right way. This met our marks. The wrong one is Mg's."], "members": [{"member": "Si", "note": "No value, as the polar phase relaxed to a structure nearer to the monoclinic phase."}, {"member": "Ge", "note": "No value, as the polar phase relaxed to a structure nearer to the monoclinic phase."}, {"member": "Ce", "r²SCAN+rVV10": -82.9, "r²SCAN": -96.5, "PBEsol": -101.4, "LDA": -92.1, "HSE06": -116.1}, {"member": "Ti", "note": "The polar phase isn't kept in r²SCAN.", "r²SCAN+rVV10": -88.3, "PBEsol": -106.9, "LDA": -102.4, "HSE06": -112.3}], "agreement": {"margin": 2.0, "all methods": {"on_each_member's_sign": {"agree": 2, "disagree": 0}, "on_each_pair's_order": {"agree": 0, "disagree": 1}}, "PBEsol against r²SCAN+rVV10": {"on_each_member's_sign": {"agree": 2, "disagree": 0}, "on_each_pair's_order": {"agree": 1, "disagree": 0}, "mean_difference": -18.6, "mean_absolute_difference_as_percent_of_the_mean_size": 21.7, "mean_absolute_difference_in_changes_between_members_as_percent_of_their_mean_size": 1.9}, "LDA against r²SCAN+rVV10": {"on_each_member's_sign": {"agree": 2, "disagree": 0}, "on_each_pair's_order": {"agree": 1, "disagree": 0}, "mean_difference": -11.6, "mean_absolute_difference_as_percent_of_the_mean_size": 13.6, "mean_absolute_difference_in_changes_between_members_as_percent_of_their_mean_size": 90.7}, "HSE06 against r²SCAN+rVV10": {"on_each_member's_sign": {"agree": 2, "disagree": 0}, "on_each_pair's_order": {"agree": 0, "disagree": 1}, "mean_difference": -28.6, "mean_absolute_difference_as_percent_of_the_mean_size": 33.4, "mean_absolute_difference_in_changes_between_members_as_percent_of_their_mean_size": 170.4}}}, {"quantity": "the best-oriented polar phase's energy over that of the polar phase in the film's named orientation, in meV per formula unit", "methods_and_checks": ["DFT, from structures that the learned potential PET-MAD proposed. Each semilocal functional has its own relaxations, and any other method is a single point on those of r²SCAN+rVV10. A film is a bulk cell, strained from its own composition's stress-free polar phase. This phase takes its lowest orientation on that plane in r²SCAN+rVV10, while the polar one that it's set against isn't turned. The other methods mostly keep that orientation, which needn't be their lowest. The nearest checks against measurements follow, for r²SCAN+rVV10. The tetragonal phase's energy over the monoclinic's at 0 K, against the heats of that change in hot HfO2 and ZrO2: 28% too high on 2 values (mark 30%); the change is 98% off. This missed our marks. Whether the dopants with which one lab found a high remanent polarisation (Y, La, Sr, Ba, Nd, Sm and Er) favour polar over monoclinic HfO2, at 6.25%, more than those with a low one (Al, Ga, In, Mg, Co and Ni): 42 of 42 pairs go the right way. This met our marks. The order within either group wasn't tested. Which way HfO2's phases move with more Y, Sr, Ba, Mg or Ce, against experiment: 5 of 6 go the right way. This met our marks. The wrong one is Mg's."], "members": [{"member": "Si", "note": "No value, as the polar phase relaxed to a structure nearer to the monoclinic phase."}, {"member": "Ge", "note": "No value, as the polar phase relaxed to a structure nearer to the monoclinic phase."}, {"member": "Ce", "r²SCAN+rVV10": -19.5, "r²SCAN": -19.5, "PBEsol": -17.9, "LDA": -17.6, "HSE06": -21.3}, {"member": "Ti", "note": "The polar phase isn't kept in r²SCAN.", "r²SCAN+rVV10": -19.0, "PBEsol": -17.1, "LDA": -17.3, "HSE06": -20.4}], "agreement": {"margin": 2.0, "all methods": {"on_each_member's_sign": {"agree": 2, "disagree": 0}, "on_each_pair's_order": {"agree": 0, "disagree": 0, "too_close_to_tell": 1}}, "PBEsol against r²SCAN+rVV10": {"on_each_member's_sign": {"agree": 2, "disagree": 0}, "on_each_pair's_order": {"agree": 0, "disagree": 0, "too_close_to_tell": 1}, "mean_difference": 1.75, "mean_absolute_difference_as_percent_of_the_mean_size": 9.1, "mean_absolute_difference_in_changes_between_members_as_percent_of_their_mean_size": null}, "LDA against r²SCAN+rVV10": {"on_each_member's_sign": {"agree": 2, "disagree": 0}, "on_each_pair's_order": {"agree": 0, "disagree": 0, "too_close_to_tell": 1}, "mean_difference": 1.8, "mean_absolute_difference_as_percent_of_the_mean_size": 9.4, "mean_absolute_difference_in_changes_between_members_as_percent_of_their_mean_size": null}, "HSE06 against r²SCAN+rVV10": {"on_each_member's_sign": {"agree": 2, "disagree": 0}, "on_each_pair's_order": {"agree": 0, "disagree": 0, "too_close_to_tell": 1}, "mean_difference": -1.6, "mean_absolute_difference_as_percent_of_the_mean_size": 8.3, "mean_absolute_difference_in_changes_between_members_as_percent_of_their_mean_size": null}}}, {"quantity": "the polar phase's gap, in eV", "methods_and_checks": ["DFT, from structures that the learned potential PET-MAD proposed. Each semilocal functional has its own relaxations, and any other method is a single point on those of r²SCAN+rVV10. A film is a bulk cell, strained from its own composition's stress-free polar phase. The gap counts a defect's level. The nearest checks against measurements follow. The HSE06 gap, against a film of Hf0.5Zr0.5O2: 6% too high on 1 value (mark 10%). This met our marks."], "members": [{"member": "Si", "note": "No value, as the polar phase relaxed to a structure nearer to the monoclinic phase."}, {"member": "Ge", "note": "No value, as the polar phase relaxed to a structure nearer to the monoclinic phase."}, {"member": "Ce", "r²SCAN+rVV10": 2.24, "r²SCAN": 2.22, "PBEsol": 1.98, "LDA": 2.02, "HSE06": 3.8}, {"member": "Ti", "note": "The polar phase isn't kept in r²SCAN.", "r²SCAN+rVV10": 3.53, "PBEsol": 3.13, "LDA": 3.11, "HSE06": 4.79}], "agreement": {"margin": 0.03, "all methods": {"on_each_member's_sign": {"agree": 2, "disagree": 0}, "on_each_pair's_order": {"agree": 1, "disagree": 0}}, "PBEsol against r²SCAN+rVV10": {"on_each_member's_sign": {"agree": 2, "disagree": 0}, "on_each_pair's_order": {"agree": 1, "disagree": 0}, "mean_difference": -0.33, "mean_absolute_difference_as_percent_of_the_mean_size": 11.4, "mean_absolute_difference_in_changes_between_members_as_percent_of_their_mean_size": 10.9}, "LDA against r²SCAN+rVV10": {"on_each_member's_sign": {"agree": 2, "disagree": 0}, "on_each_pair's_order": {"agree": 1, "disagree": 0}, "mean_difference": -0.32, "mean_absolute_difference_as_percent_of_the_mean_size": 11.1, "mean_absolute_difference_in_changes_between_members_as_percent_of_their_mean_size": 15.5}, "HSE06 against r²SCAN+rVV10": {"on_each_member's_sign": {"agree": 2, "disagree": 0}, "on_each_pair's_order": {"agree": 1, "disagree": 0}, "mean_difference": 1.41, "mean_absolute_difference_as_percent_of_the_mean_size": 48.9, "mean_absolute_difference_in_changes_between_members_as_percent_of_their_mean_size": 23.3}}}, {"quantity": "the barrier to uniform reversal across the cation planes, in meV per formula unit", "methods_and_checks": ["DFT, from structures that the learned potential PET-MAD proposed. Each semilocal functional has its own relaxations, and any other method is a single point on those of r²SCAN+rVV10. A film is a bulk cell, strained from its own composition's stress-free polar phase. A barrier is its top over the starting state, so it leaves out the larger climb from any lower structure on the way. Barriers have no measured values. The nearest checks against measurements follow, for r²SCAN+rVV10. The steepest slope of a uniform reversal's energy against its polarisation, on the route where it's least, against the coercive fields along c of (111) HfO2 films with Ce, Y or Zr: 7.7 times as large on 5 values (mark 50%). This missed our marks. Films switch by nuclei and moving walls."], "members": [{"member": "Si", "note": "No value, as the polar phase relaxed to a structure nearer to the monoclinic phase."}, {"member": "Ge", "note": "No value, as the polar phase relaxed to a structure nearer to the monoclinic phase."}, {"member": "Ce", "r²SCAN+rVV10": 144.2, "r²SCAN": 169.0, "PBEsol": 145.7, "LDA": 125.9, "HSE06": 194.8}, {"member": "Ti", "note": "The polar phase isn't kept in r²SCAN.", "r²SCAN+rVV10": 155.8, "PBEsol": 153.8, "LDA": 129.1, "HSE06": 211.5}], "agreement": {"margin": 2.0, "all methods": {"on_each_member's_sign": {"agree": 2, "disagree": 0}, "on_each_pair's_order": {"agree": 1, "disagree": 0}}, "PBEsol against r²SCAN+rVV10": {"on_each_member's_sign": {"agree": 2, "disagree": 0}, "on_each_pair's_order": {"agree": 1, "disagree": 0}, "mean_difference": -0.25, "mean_absolute_difference_as_percent_of_the_mean_size": 1.2, "mean_absolute_difference_in_changes_between_members_as_percent_of_their_mean_size": 30.2}, "LDA against r²SCAN+rVV10": {"on_each_member's_sign": {"agree": 2, "disagree": 0}, "on_each_pair's_order": {"agree": 1, "disagree": 0}, "mean_difference": -22.5, "mean_absolute_difference_as_percent_of_the_mean_size": 15.0, "mean_absolute_difference_in_changes_between_members_as_percent_of_their_mean_size": 72.4}, "HSE06 against r²SCAN+rVV10": {"on_each_member's_sign": {"agree": 2, "disagree": 0}, "on_each_pair's_order": {"agree": 1, "disagree": 0}, "mean_difference": 53.2, "mean_absolute_difference_as_percent_of_the_mean_size": 35.4, "mean_absolute_difference_in_changes_between_members_as_percent_of_their_mean_size": 44.0}}}, {"quantity": "the barrier on the lowest free path found, in meV per formula unit", "methods_and_checks": ["DFT, from structures that the learned potential PET-MAD proposed. Each semilocal functional has its own relaxations, and any other method is a single point on those of r²SCAN+rVV10. A film is a bulk cell, strained from its own composition's stress-free polar phase. A barrier is its top over the starting state, so it leaves out the larger climb from any lower structure on the way. On a free path the rows of atoms needn't reverse in step, so its barrier depends on the cell's size. The main method is r²SCAN+rVV10. The other methods have only the saddle that is highest in the main one. Barriers have no measured values. The nearest checks against measurements follow, for r²SCAN+rVV10. The steepest slope of a uniform reversal's energy against its polarisation, on the route where it's least, against the coercive fields along c of (111) HfO2 films with Ce, Y or Zr: 7.7 times as large on 5 values (mark 50%). This missed our marks. Films switch by nuclei and moving walls."], "members": [{"member": "Si", "note": "No value, as the polar phase relaxed to a structure nearer to the monoclinic phase."}, {"member": "Ge", "note": "No value, as the polar phase relaxed to a structure nearer to the monoclinic phase."}, {"member": "Ce", "note": "Its rows are in step at its top. Its own record lists a doubt. In PET-MAD the free path passes through a structure 89 meV per formula unit below both polar states. The barrier that is given counts from the start, and the climb out of that structure is larger. The structure found as the free path's top lies no higher than an end of its path in HSE06 (-3.1 meV per formula unit), so it's no top there, and isn't given as a barrier.", "r²SCAN+rVV10": 6.2, "r²SCAN": 1.8, "PBEsol": 5.0, "LDA": 11.6}, {"member": "Ti", "note": "The polar phase isn't kept in r²SCAN. Its rows are in step at its top. Its own record lists a doubt. In PET-MAD the free path passes through a structure 86 meV per formula unit below both polar states. The barrier that is given counts from the start, and the climb out of that structure is larger. The structure found as the free path's top lies no higher than an end of its path in PBEsol (0.0 meV per formula unit) and HSE06 (-1.6 meV per formula unit), so it's no top there, and isn't given as a barrier.", "r²SCAN+rVV10": 0.1, "LDA": 2.1}], "agreement": {"margin": 2.0, "all methods": {"on_each_member's_sign": {"agree": 0, "disagree": 0, "too_close_to_tell": 2}, "on_each_pair's_order": {"agree": 1, "disagree": 0}}, "LDA against r²SCAN+rVV10": {"on_each_member's_sign": {"agree": 1, "disagree": 0, "too_close_to_tell": 1}, "on_each_pair's_order": {"agree": 1, "disagree": 0}, "mean_difference": 3.7, "mean_absolute_difference_as_percent_of_the_mean_size": 117.5, "mean_absolute_difference_in_changes_between_members_as_percent_of_their_mean_size": 55.7}}}, {"quantity": "the polarisation that reverses by the tetragonal structure, in μC/cm²", "methods_and_checks": ["DFT, from structures that the learned potential PET-MAD proposed. Each semilocal functional has its own relaxations, and any other method is a single point on those of r²SCAN+rVV10. A film is a bulk cell, strained from its own composition's stress-free polar phase. The nearest checks against measurements follow, for r²SCAN+rVV10. The polarisation by the tetragonal route, against spontaneous ones inferred from Y-doped HfO2 films: 12% off on 3 values (mark 20%). This met our marks. That polarisation, against √3 times the remanent one of (111) HfO2 films with Ce, Y or Zr: 2.1 times as large on 5 values (mark 20%); the changes are 46% off; 2 of 2 go the right way. This missed our marks. A remanent value counts only the part of a film that is polar and switches."], "members": [{"member": "Si", "note": "No value, as the polar phase relaxed to a structure nearer to the monoclinic phase."}, {"member": "Ge", "note": "No value, as the polar phase relaxed to a structure nearer to the monoclinic phase."}, {"member": "Ce", "r²SCAN+rVV10": 37.8, "r²SCAN": 33.9, "PBEsol": 38.9, "LDA": 43.7}, {"member": "Ti", "note": "The polar phase isn't kept in r²SCAN.", "r²SCAN+rVV10": 35.6, "PBEsol": 37.1, "LDA": 42.8}], "agreement": {"margin": 0.3, "all methods": {"on_each_member's_sign": {"agree": 2, "disagree": 0}, "on_each_pair's_order": {"agree": 1, "disagree": 0}}, "PBEsol against r²SCAN+rVV10": {"on_each_member's_sign": {"agree": 2, "disagree": 0}, "on_each_pair's_order": {"agree": 1, "disagree": 0}, "mean_difference": 1.3, "mean_absolute_difference_as_percent_of_the_mean_size": 3.5, "mean_absolute_difference_in_changes_between_members_as_percent_of_their_mean_size": 18.2}, "LDA against r²SCAN+rVV10": {"on_each_member's_sign": {"agree": 2, "disagree": 0}, "on_each_pair's_order": {"agree": 1, "disagree": 0}, "mean_difference": 6.55, "mean_absolute_difference_as_percent_of_the_mean_size": 17.8, "mean_absolute_difference_in_changes_between_members_as_percent_of_their_mean_size": 59.1}}}, {"quantity": "the polarisation that reverses across the cation planes, in μC/cm²", "methods_and_checks": ["DFT, from structures that the learned potential PET-MAD proposed. Each semilocal functional has its own relaxations, and any other method is a single point on those of r²SCAN+rVV10. A film is a bulk cell, strained from its own composition's stress-free polar phase. The nearest checks against measurements follow, for r²SCAN+rVV10. The polarisation by the tetragonal route, against spontaneous ones inferred from Y-doped HfO2 films: 12% off on 3 values (mark 20%). This met our marks. That polarisation, against √3 times the remanent one of (111) HfO2 films with Ce, Y or Zr: 2.1 times as large on 5 values (mark 20%); the changes are 46% off; 2 of 2 go the right way. This missed our marks. A remanent value counts only the part of a film that is polar and switches."], "members": [{"member": "Si", "note": "No value, as the polar phase relaxed to a structure nearer to the monoclinic phase."}, {"member": "Ge", "note": "No value, as the polar phase relaxed to a structure nearer to the monoclinic phase."}, {"member": "Ce", "r²SCAN+rVV10": 74.5, "r²SCAN": 77.9, "PBEsol": 74.1, "LDA": 71.0}, {"member": "Ti", "note": "The polar phase isn't kept in r²SCAN.", "r²SCAN+rVV10": 78.9, "PBEsol": 78.0, "LDA": 73.9}], "agreement": {"margin": 0.3, "all methods": {"on_each_member's_sign": {"agree": 2, "disagree": 0}, "on_each_pair's_order": {"agree": 1, "disagree": 0}}, "PBEsol against r²SCAN+rVV10": {"on_each_member's_sign": {"agree": 2, "disagree": 0}, "on_each_pair's_order": {"agree": 1, "disagree": 0}, "mean_difference": -0.65, "mean_absolute_difference_as_percent_of_the_mean_size": 0.8, "mean_absolute_difference_in_changes_between_members_as_percent_of_their_mean_size": 11.4}, "LDA against r²SCAN+rVV10": {"on_each_member's_sign": {"agree": 2, "disagree": 0}, "on_each_pair's_order": {"agree": 1, "disagree": 0}, "mean_difference": -4.25, "mean_absolute_difference_as_percent_of_the_mean_size": 5.5, "mean_absolute_difference_in_changes_between_members_as_percent_of_their_mean_size": 34.1}}}]}